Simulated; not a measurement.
{"material": "amorphous SiO₂/largely crystalline HfO₂ with an oxide layer of 75% Ba and 25% Gd", "family": "dipole layers between amorphous silica and largely crystalline hafnia", "design": {"dopant": "Gd", "codopant": "Ba", "share": 75}, "added_cations_1e14_per_cm2": {"Ba": 5.44, "Gd": 1.81}, "method": "Learned potentials made this structure. NEP89 quenched the two films, and PET-MAD relaxed them, and then, with every mass set to 25 u, melted the middle of the stack at 5000 K, held it at 3200 K for 4.5 ps, cooled it to 1400 K in 9 ps and then to 100 K, and relaxed it. r²SCAN in VASP at 420 eV (PAW, Γ point, dipole correction) then relaxed it for up to 12 steps, towards 0.12 eV/Å. Atoms tagged 0 stayed where the potentials put them, and those tagged 2 moved as one body. A threshold shift is the vacuum step of a blank, which is the same stack with a layer of HfO₂, less this stack's. The learned potential is poor for open 4f shells, so it melted Y in place of Gd, and only the DFT relaxation tells the two apart. There Gd is trivalent, with its 4f electrons held in the core, so their levels are left out of the gap. Our DFT code has no PAW file of Eu, Gd or Yb with 4f in the core, so VASP calculated these cells. The undoped ones are our DFT code's.", "check_against_measurements": "This method missed its check: for six elements, differences between mean shifts were 0.32 V off, where 0.25 was allowed and predicting no change gives 0.44. That supports a large change's direction, and not its size. The other quantities are unchecked. No measured shift was compared for Ba. Measured with Gd alone, in other stacks: about −0.35 V from a cap of unknown dose, though +0.11 V without the gate's silicon overlayer (Caraveo-Frescas et al., Applied Physics Letters, 2012).", "limits": "There is no silicon channel, gate metal or fixed charge, and the layer was put at the interface by hand. The potentials have no explicit long-range electrostatics. PET-MAD's energies favour large dipoles more than r²SCAN's do, so it probably exaggerates differences between layers. The slab's free faces can set its gap. The melt's height is fixed by an assumed volume for each oxide, which the added thickness mostly repeats.", "note": "This is one small glass. Its step scatters from glass to glass by 0.6 to 1.2 V, depending on the layer, so only the mean of many is a prediction. A state's shares are of its weight inside VASP's PAW spheres, and another division would give other shares.", "zero_of_the_shifts": "The blank only adds HfO₂ to HfO₂, which should shift nothing, yet its vacuum step lies 0.26 ± 0.05 V from that of the stack with no layer, for an unknown cause. So the zero of these shifts is unsure by about that much, and those from the blank were mostly more negative than the measured ones.", "threshold_shift_of_all_cells_V": {"mean": -1.005, "standard_error": 0.079, "cells": 126, "mean_from_the_stack_with_no_layer": -0.74}, "r2SCAN": {"vacuum_step_hafnia_less_silica_eV": -0.85, "slab_gap_eV": 4.314, "highest_filled_state_shares": {"O": 0.94, "Si": 0.0, "Hf": 0.01, "Gd": 0.02, "Ba": 0.03}, "lowest_empty_state_shares": {"O": 0.14, "Si": 0.0, "Hf": 0.86, "Gd": 0.0, "Ba": 0.0}, "threshold_shift_V": -0.416, "largest_force_left_eV_per_angstrom": 0.259, "dopants": {"Ba": {"effective_coordination_number": 5.84, "oxygen_bond_angstrom": 2.715, "share_of_its_oxygens_on_Si": 0.55, "share_of_its_oxygens_on_Hf": 0.61}, "Gd": {"effective_coordination_number": 4.74, "oxygen_bond_angstrom": 2.219, "share_of_its_oxygens_on_Si": 0.5, "share_of_its_oxygens_on_Hf": 0.4}}, "Si_O_Si_bridges": 40, "oxygens_on_one_Si": 16, "O_O_bonds": 0}, "structure_from_the_learned_potentials": {"cell_angstrom": [10.5, 10.5, 30.0], "elements": "O O Si O O O O O O Si Si O Si Si Si O O O Si O O O Si O O O Si Si O O Si O O O Si O Si O O Si O O O O O Si O Si O Si Si O O Si Si Si O O O O O Si O O O O Si Si O O O O Hf O O Hf Hf O O Hf O O O Hf O O O O O O O O O Hf O O O Hf Hf O O Hf O Hf O O Hf O Hf O Hf O O O Hf O Hf Hf O O O O O Hf Hf O Hf Hf Hf Hf O O O O O O Hf O O O O Hf O O Gd O O O Ba Gd Ba O O O Ba Ba O Ba Ba O O", "tags": "01111011100000101111101111100001011011100010001001100011011011101101010121122121111122211211222211222111122221212111122222112112111111221122222211111111111111111", "positions_angstrom": [[4.499, 5.243, 8.252], [2.065, 2.762, 9.853], [7.301, 5.732, 17.188], [6.216, 9.685, 11.805], [4.448, 9.913, 13.873], [5.368, 9.921, 8.082], [6.126, 7.836, 13.704], [8.334, 0.642, 11.012], [10.297, 5.059, 10.651], [0.792, 3.009, 8.903], [7.914, 2.068, 6.629], [8.447, 5.785, 8.762], [2.76, 0.124, 5.888], [0.438, 2.083, 6.118], [9.043, 6.104, 10.308], [2.792, 8.955, 5.475], [1.918, 4.203, 12.043], [9.783, 7.58, 10.662], [0.55, 5.012, 12.085], [7.986, 5.949, 11.486], [1.613, 8.707, 11.308], [0.823, 3.657, 5.734], [3.095, 8.205, 10.822], [5.961, 1.151, 10.075], [10.25, 7.449, 15.482], [7.964, 3.206, 11.035], [9.806, 2.843, 13.687], [3.788, 9.513, 8.276], [1.086, 4.467, 8.184], [6.609, 2.054, 5.624], [2.963, 7.455, 6.306], [2.976, 6.738, 10.117], [4.731, 3.863, 5.998], [10.144, 4.433, 13.341], [4.252, 5.772, 9.756], [4.02, 1.155, 5.47], [2.925, 3.273, 11.124], [2.079, 8.722, 14.838], [0.81, 6.534, 12.574], [8.201, 5.135, 7.305], [9.337, 1.757, 5.875], [6.716, 5.608, 6.736], [10.089, 2.042, 12.29], [8.079, 3.522, 7.333], [2.84, 0.066, 7.508], [6.01, 0.874, 8.498], [5.592, 6.327, 10.353], [5.057, 2.26, 6.156], [9.622, 5.495, 6.535], [9.081, 2.104, 10.955], [6.656, 2.706, 13.853], [3.342, 8.028, 7.783], [1.396, 0.926, 5.428], [5.08, 5.308, 6.723], [0.441, 8.728, 14.814], [5.294, 8.903, 12.889], [7.493, 1.018, 7.819], [10.372, 8.818, 13.195], [6.131, 4.164, 13.383], [1.676, 6.366, 6.322], [4.071, 4.328, 10.59], [6.743, 0.65, 11.415], [10.0, 2.491, 9.711], [4.261, 6.503, 5.925], [3.548, 9.431, 9.874], [3.518, 2.114, 11.981], [0.707, 5.04, 6.672], [0.313, 7.933, 11.883], [0.707, 1.94, 7.7], [0.26, 4.881, 18.774], [5.08, 1.998, 7.769], [6.431, 1.634, 12.649], [9.045, 4.658, 23.033], [5.631, 9.986, 20.994], [8.277, 2.799, 14.149], [3.794, 2.072, 24.138], [7.294, 2.073, 24.14], [7.174, 10.359, 18.513], [5.543, 6.021, 24.513], [3.796, 9.654, 15.728], [2.063, 9.917, 20.942], [4.382, 8.006, 16.708], [10.397, 2.543, 19.782], [9.004, 3.704, 18.824], [0.29, 8.795, 22.757], [9.046, 3.216, 24.562], [3.793, 8.794, 22.754], [8.958, 2.005, 17.179], [7.332, 7.37, 17.345], [3.797, 6.073, 22.555], [6.979, 5.047, 18.714], [10.455, 10.096, 15.568], [7.288, 8.793, 22.755], [9.038, 9.907, 23.04], [7.291, 6.074, 22.555], [9.039, 0.773, 24.513], [2.337, 1.795, 20.124], [0.106, 6.156, 20.406], [5.541, 9.911, 23.043], [7.298, 3.544, 22.747], [2.042, 3.214, 24.556], [0.469, 0.679, 20.323], [9.065, 10.438, 20.797], [5.533, 3.56, 19.453], [8.885, 4.776, 20.71], [0.294, 6.075, 22.553], [5.546, 4.661, 23.032], [5.542, 0.776, 24.519], [0.29, 7.318, 24.143], [6.057, 2.12, 15.217], [3.792, 7.319, 24.143], [4.168, 9.768, 18.804], [9.038, 8.462, 24.567], [5.245, 1.884, 20.413], [6.954, 1.317, 16.91], [8.907, 7.307, 20.202], [7.222, 6.302, 20.454], [0.292, 2.071, 24.137], [2.041, 6.019, 24.509], [3.796, 3.543, 22.745], [2.042, 0.772, 24.51], [0.29, 0.824, 22.554], [2.634, 0.777, 16.038], [7.186, 0.707, 20.407], [7.288, 7.318, 24.144], [1.865, 4.928, 20.877], [0.431, 1.271, 16.677], [2.041, 9.906, 23.038], [5.786, 8.763, 17.981], [1.791, 3.558, 19.376], [1.062, 7.456, 19.4], [5.928, 7.556, 19.638], [0.466, 0.202, 18.389], [5.657, 4.904, 20.933], [3.799, 0.824, 22.556], [2.041, 8.462, 24.566], [3.833, 0.406, 20.388], [5.678, 2.508, 17.688], [7.289, 0.824, 22.556], [0.294, 3.544, 22.743], [5.539, 8.465, 24.572], [2.045, 4.658, 23.032], [9.042, 6.021, 24.511], [5.544, 3.218, 24.558], [6.36, 4.5, 11.266], [6.356, 5.349, 15.986], [8.772, 5.004, 17.084], [3.043, 4.275, 15.46], [3.428, 7.299, 20.266], [3.679, 2.746, 16.599], [8.107, 6.437, 14.089], [0.314, 2.355, 14.822], [1.502, 2.833, 17.43], [5.694, 10.267, 16.444], [2.002, 0.621, 13.078], [4.366, 6.076, 14.578], [3.692, 3.948, 18.696], [9.661, 8.512, 17.995], [0.766, 5.066, 16.033], [7.533, 2.536, 19.605], [4.05, 8.124, 12.113]]}, "structure_after_r2SCAN": {"cell_angstrom": [10.5, 10.5, 30.0], "elements": "O O Si O O O O O O Si Si O Si Si Si O O O Si O O O Si O O O Si Si O O Si O O O Si O Si O O Si O O O O O Si O Si O Si Si O O Si Si Si O O O O O Si O O O O Si Si O O O O Hf O O Hf Hf O O Hf O O O Hf O O O O O O O O O Hf O O O Hf Hf O O Hf O Hf O O Hf O Hf O Hf O O O Hf O Hf Hf O O O O O Hf Hf O Hf Hf Hf Hf O O O O O O Hf O O O O Hf O O Gd O O O Ba Gd Ba O O O Ba Ba O Ba Ba O O", "tags": "01111011100000101111101111100001011011100010001001100011011011101101010121122121111122211211222211222111122221212111122222112112111111221122222211111111111111111", "positions_angstrom": [[4.499, 5.243, 8.252], [2.072, 2.769, 9.84], [6.711, 5.682, 17.171], [6.02, 9.917, 12.102], [3.983, 10.026, 13.925], [5.368, 9.921, 8.082], [5.76, 8.007, 13.931], [8.209, 0.71, 11.025], [10.23, 5.036, 10.694], [0.792, 3.009, 8.903], [7.914, 2.068, 6.629], [8.447, 5.785, 8.762], [2.76, 0.124, 5.888], [0.438, 2.083, 6.118], [8.96, 6.054, 10.326], [2.792, 8.955, 5.475], [1.846, 4.208, 12.055], [9.67, 7.547, 10.625], [0.52, 5.083, 12.112], [7.916, 5.87, 11.527], [1.469, 8.791, 11.226], [0.823, 3.657, 5.734], [2.977, 8.274, 10.806], [5.855, 1.1, 10.073], [9.756, 7.489, 15.391], [7.812, 3.258, 10.497], [9.541, 3.097, 13.687], [3.788, 9.513, 8.276], [1.086, 4.467, 8.184], [6.609, 2.054, 5.624], [2.963, 7.455, 6.306], [2.929, 6.795, 10.108], [4.731, 3.863, 5.998], [10.146, 4.614, 13.422], [4.198, 5.808, 9.75], [4.02, 1.155, 5.47], [2.869, 3.288, 11.143], [1.623, 8.742, 14.83], [0.861, 6.623, 12.481], [8.201, 5.135, 7.305], [9.337, 1.757, 5.875], [6.716, 5.608, 6.736], [9.741, 2.301, 12.286], [8.079, 3.522, 7.333], [2.84, 0.066, 7.508], [6.01, 0.874, 8.498], [5.538, 6.335, 10.382], [5.057, 2.26, 6.156], [9.622, 5.495, 6.535], [8.917, 2.195, 10.834], [6.442, 2.883, 13.873], [3.342, 8.028, 7.783], [1.396, 0.926, 5.428], [5.08, 5.308, 6.723], [-0.005, 8.758, 14.74], [4.993, 9.069, 13.044], [7.493, 1.018, 7.819], [10.109, 8.826, 13.08], [5.663, 4.234, 13.419], [1.676, 6.366, 6.322], [3.97, 4.372, 10.588], [6.623, 0.756, 11.459], [10.064, 2.405, 9.75], [4.261, 6.503, 5.925], [3.496, 9.471, 9.859], [3.414, 2.122, 12.033], [0.707, 5.04, 6.672], [0.196, 7.965, 11.818], [0.707, 1.94, 7.7], [-0.367, 4.74, 18.789], [5.08, 1.998, 7.769], [6.428, 1.986, 12.495], [8.39, 4.545, 22.982], [4.986, 9.888, 20.953], [8.003, 3.431, 14.033], [3.138, 1.958, 24.088], [6.638, 1.959, 24.09], [6.608, 10.229, 18.51], [4.887, 5.908, 24.463], [3.262, 9.68, 15.752], [1.405, 9.801, 20.897], [3.848, 7.995, 16.645], [9.755, 2.434, 19.784], [8.4, 3.593, 18.769], [-0.366, 8.682, 22.706], [8.391, 3.103, 24.512], [3.138, 8.681, 22.704], [8.438, 1.98, 17.19], [6.728, 7.32, 17.346], [3.142, 5.959, 22.504], [6.362, 4.964, 18.676], [9.943, 10.112, 15.464], [6.632, 8.68, 22.705], [8.383, 9.794, 22.99], [6.636, 5.961, 22.504], [8.384, 0.659, 24.462], [1.687, 1.673, 20.127], [-0.554, 6.035, 20.369], [4.886, 9.798, 22.993], [6.642, 3.431, 22.696], [1.387, 3.101, 24.506], [-0.177, 0.576, 20.287], [8.419, 10.331, 20.764], [4.92, 3.462, 19.376], [8.231, 4.654, 20.673], [-0.362, 5.962, 22.503], [4.891, 4.547, 22.981], [4.887, 0.662, 24.469], [-0.365, 7.204, 24.093], [6.11, 1.968, 15.132], [3.136, 7.205, 24.092], [3.523, 9.651, 18.778], [8.382, 8.349, 24.517], [4.602, 1.749, 20.26], [6.411, 1.32, 17.004], [8.27, 7.178, 20.15], [6.583, 6.189, 20.414], [-0.364, 1.958, 24.086], [1.386, 5.906, 24.459], [3.14, 3.43, 22.694], [1.386, 0.659, 24.46], [-0.366, 0.71, 22.503], [2.041, 0.778, 16.005], [6.537, 0.585, 20.37], [6.633, 7.205, 24.094], [1.214, 4.823, 20.862], [-0.114, 1.232, 16.636], [1.386, 9.793, 22.988], [5.19, 8.699, 17.974], [1.152, 3.431, 19.402], [0.425, 7.283, 19.308], [5.296, 7.449, 19.599], [-0.146, 0.138, 18.344], [5.036, 4.775, 20.88], [3.144, 0.71, 22.505], [1.386, 8.348, 24.515], [3.178, 0.285, 20.356], [5.089, 2.625, 17.505], [6.634, 0.711, 22.506], [-0.362, 3.431, 22.692], [4.883, 8.352, 24.522], [1.39, 4.545, 22.981], [8.387, 5.908, 24.461], [4.889, 3.105, 24.507], [6.242, 4.433, 11.278], [5.799, 5.302, 15.946], [8.207, 4.999, 17.095], [2.473, 4.409, 15.475], [2.796, 7.142, 20.197], [3.02, 2.791, 16.593], [7.664, 6.435, 14.124], [-0.147, 2.381, 14.852], [0.907, 2.794, 17.444], [5.052, 10.355, 16.534], [1.642, 0.728, 13.014], [3.9, 6.096, 14.44], [3.051, 3.856, 18.738], [9.039, 8.464, 17.969], [0.293, 5.244, 16.235], [6.881, 2.359, 19.406], [3.9, 8.225, 12.119]]}, "run_times": ["melt and quench of 2 cells with the learned potential PET-MAD, 64 runs (161 atoms): 1,948 to 7,378 s each on 4 vCPUs (AMD EPYC, Intel Xeon).", "r²SCAN relaxation in VASP, 126 runs (161 atoms): 1,208 to 7,001 s each on 16 vCPUs (AMD EPYC, Intel Xeon).", "HSE06 single point in VASP, 4 runs (161 atoms): 1,937 to 2,268 s each on 16 vCPUs (AMD EPYC)."]}